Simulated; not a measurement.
{"film": "organosilicate glass (SiCOH) with CH₂ as a quarter of its bridges", "gas": "CH₄", "method": "Plane-wave PAW DFT in VASP 6.6.1, at Γ, in fixed periodic cells with one neutral molecule or atom of the gas. The learned potential PET-MAD-S 1.6, with D3, proposed the sites and paths, and chose the optimiser's steps. Any structure here was then relaxed on r²SCAN+rVV10's own forces, with a cutoff of 400 eV and VASP's standard PAW datasets for most non-metals. Those settings also gave the vibrations, and leave multiple bonds such as N₂'s about 1% too long. Energies are single points at those structures, with more accurate datasets and a cutoff of 600 eV, in r²SCAN+rVV10, rev-vdW-DF2, PBE0-D3(BJ) and r²SCAN. The last lacks long-range dispersion, and any of them may prefer another site or path than the first's. Spin is assumed to be absent. Energies have no zero-point or thermal term, unless they say so.", "cells": "The film is modelled by 5 periodic cells, with no surface, which were chosen from 12 for a low energy and a wide gap. Each was built from chosen groups, with no dangling bond, by Wooten, Winer and Weaire's bond switching on our own rough springs, at a chosen 1.75 g/cm³, so its chemistry is assumed, and a deposited film has more defects. The learned potential PET-MAD-S 1.6 then relaxed each, with or without a brief anneal, and kept whichever of 50 or more local disturbances lowered it, and r²SCAN+rVV10 relaxed it to zero stress. This case tried 5 of them, with their atoms relaxed again in VASP.", "check_against_measurements": "This case has no verdict of its own. r²SCAN+rVV10's medians, with zero-point energy, were compared with measurements by marks that were set beforehand. Plain, melt-quenched amorphous SiO₂ passes, against silica glass. For He, Ne, H₂, O₂, Ar and N₂ the barriers to diffusion are off by 0.11 eV (14%) on average, and the permeabilities, at 200 to 1,000 °C, by a factor of 5. With Kr too, the permeabilities' activation energies are off by 0.16 eV (19%). Ar's barriers are too high, and O₂'s and N₂'s too low. SiO₂ of ordinary density that was built by bond switching is too open: its permeabilities are about 30 times too high, and their activation energies just miss their mark of 25%. A looser set of four barriers to diffusion, whose real films may differ from these cells, is off by 44%, and misses its mark of 35%. He's in amorphous ZrSiO₄ is within 1%, and water's is too low by under 10% in SiO₂ and by about a quarter in porous SiCOH, but H₂'s in hydrogenated carbon is six times too high. Against membranes that probably have pores or defects, with no mark, the activation energies of He and H₂ in SiC:H are six to eight times too high, and in the most methylated SiCOH, He's is about 20% too high and CO₂'s a third of the measured one. So a deposited film may pass a gas far more easily than these cells do.", "known_errors": "These are of the barrier to permeation in r²SCAN+rVV10, with percentages of the values' mean size. A case's cells scatter by 0.42 eV (37%) on average, as a standard deviation, so a median of five is itself rough. In cells of 22 films, nearly all of light elements, eight k-points or single points in a second code (our DFT code) each moved it by under 0.01 eV (under 1%) on average. Relaxing at the final settings moved it by 0.02 eV (1%), mostly through one cell that fell by a fifth. In the learned potential, eight copies of the cell with one molecule lowered it by 0.04 eV (3%) on average, and by up to 0.12 eV, in the 20 that converged. A harder search from another seed gave the same value, to 0.03 eV, in 24 of 28 cells, a lower one in two, a higher one in one, and no path in one. ", "film_alone": {"atoms_in_a_cell": {"Si": 32, "C": 16, "O": 48, "H": 32}, "density_g_per_cm3": 1.84, "median_gap_at_Γ_eV": {"r²SCAN+rVV10": 5.43, "rev-vdW-DF2": 4.61, "PBE0-D3(BJ)": 7.08, "r²SCAN": 5.59}}, "definitions": "A cell's path is the lowest that was found on which the gas can go on without end, in any one direction, through the periodic film. A window is a narrow place between two voids, and a top is a maximum of the energy along a path. The barrier to permeation is the highest top's energy minus the free gas's, and is negative where the whole path lies below that. The barrier to diffusion is that top's energy minus the cell's lowest site's, for a gas that has come to equilibrium among the sites. The gas has to stay whole, with no new covalent bond, though it may bind to a metal's ion, and H₂O, NH₃, HF and H₂ to any cation. Nothing here includes pinholes, cracks, grain boundaries, pores wider than a cell or transport after a reaction, any of which can carry far more in a real film. The potential searched the windows, dropping any hop in which the gas reacts, and it alone shows that a path joins up. DFT converged those of its tops that could be the highest, and their rivals, and then relaxed to both sides of the highest. A ring is a loop of the film's bonds at that top. The gas is followed in straight lines from the top to the minima on both sides, and may cross the smallest ring well before or after the top, which counts only if that ring is still whole. A larger ring is also named if one was found around the gas at the top. A top's lowest vibration is taken for the one along the path, and is left out. The gas's vibrations are harmonic, with the film held. One whose force constant is negative or under 0.05 eV/Å² is listed as soft, and is raised to that wherever it's used. The film's strain energy is that of its atoms as they stand, with the gas taken away, minus the relaxed film's. Two of the film's atoms count as bonded up to 0.33 Å beyond their covalent radii's sum, but not a metal to a metal, Si or Ge, nor two cations that only share an edge. A bond is listed as broken or made only if their distance also changes by more than 0.5 Å.", "cells_with_a_value": 5, "doubts": ["Some of these results are doubtful; see the notes after them."], "median_barrier_to_permeation_eV": {"r²SCAN+rVV10": 0.81, "rev-vdW-DF2": 0.99, "PBE0-D3(BJ)": 0.82, "r²SCAN": 1.1}, "methods_with_dispersion_agree_on_that": {"on_the_sign": true, "spread_eV": 0.18, "as_a_percent_of_r²SCAN+rVV10's": 22}, "median_barrier_to_diffusion_eV": {"r²SCAN+rVV10": 1.11, "rev-vdW-DF2": 1.26, "PBE0-D3(BJ)": 1.13, "r²SCAN": 1.15}, "r²SCAN+rVV10's_medians_with_the_gas's_zero-point_energy_eV": {"permeation": 0.92, "diffusion": 1.17}, "rough_permeability": {"about": "By transition-state theory at each cell's highest top alone: (kT/h) × (q_top/q_gas) × exp(−E/kT) × L²/(3V) ÷ RT. E is the barrier to permeation with no zero-point energy, L the path's repeat and V the cell's volume. q_top is the partition function of the gas's vibrations there, less the lowest, and q_gas the free ideal gas's in a unit volume, both from the bottoms of their wells. Every method takes r²SCAN+rVV10's vibrations. For a dilute gas, the flux through a film is this times the difference in pressure, divided by the thickness. It leaves out other paths and tops, tunnelling, the film's own motion and any change in the film on heating. It's therefore uncertain by a power of ten at best, and by many where the barrier is high, the film is cold or the cells differ.", "median_log10_of_mol_per_m_s_Pa": {"25 °C": {"r²SCAN+rVV10": -30.1, "rev-vdW-DF2": -33.1, "PBE0-D3(BJ)": -30.2, "r²SCAN": -34.9}, "200 °C": {"r²SCAN+rVV10": -24.4, "rev-vdW-DF2": -26.3, "PBE0-D3(BJ)": -24.4, "r²SCAN": -27.4}, "400 °C": {"r²SCAN+rVV10": -21.4, "rev-vdW-DF2": -22.8, "PBE0-D3(BJ)": -21.4, "r²SCAN": -23.5}}, "r²SCAN+rVV10's_in_each_cell": {"25 °C": [-39.0, -30.1, -22.0, -28.9, -38.1], "200 °C": [-30.2, -24.4, -19.3, -23.8, -29.5], "400 °C": [-25.6, -21.4, -17.9, -21.1, -25.1]}}, "by_cell": {"cell 1": {"search": "The potential tried 72 windows and relaxed 28 hops among 46 sites, in 23,408 force calls. The path repeats after 12.0 Å. DFT was run at 1 of its 5 tops, and at 2 of rival paths.", "highest_top": {"energy_above_the_free_gas_eV": {"r²SCAN+rVV10": 1.3, "rev-vdW-DF2": 1.46, "PBE0-D3(BJ)": 1.22, "r²SCAN": 1.57}, "r²SCAN+rVV10": {"it_is": "a converged saddle", "zero-point_energy_above_the_free_gas's_eV": 0.12, "gas's_wavenumbers_per_cm": [200, 240, 300, 390, 500, 1310, 1330, 1350, 1550, 1590, 3030, 3130, 3160, 3410], "gas's_bonds_Å": [1.064, 1.088, 1.088, 1.093], "nearest_contacts_Å": "H···H 1.86, H···H 1.91, H···O 2.02, H···H 2.03, H···H 2.07, H···O 2.28", "gas's_Bader_charge": -0.01, "from_its_centre_to_the_untouched_film's_nearest_atom_Å": 1.65, "film's_largest_move_Å": "H 0.93", "film's_strain_energy_eV": 0.72, "film's_bonds_changed": "none", "gas's_atoms_from_its_centre_Å": "C 0.00 0.00 0.00; H 0.07 0.13 1.08; H 0.81 0.52 -0.45; H -0.94 0.41 -0.36; H 0.08 -1.06 -0.26", "film's_atoms_within_4_Å_of_that_centre": "H -1.66 -1.29 0.50; H 2.29 -0.42 0.16; H -1.82 -0.09 1.78; H 0.72 -1.62 1.96; C -2.17 -1.07 1.43; O 1.15 0.31 -2.70; O 1.52 2.31 -1.07; H -1.38 -0.37 -2.64; Si 0.74 1.85 -2.43; O -0.85 2.03 -2.25; C 3.22 -0.04 -0.26; H 1.47 2.21 2.24; C 0.31 -2.49 2.49; H 0.18 3.44 0.93; Si 3.05 1.74 -0.78; Si -1.56 -2.38 2.52; O -3.85 -0.39 -0.68; H 3.93 -0.03 0.57"}}, "barrier_to_diffusion_eV": {"r²SCAN+rVV10": 1.65, "rev-vdW-DF2": 1.79, "PBE0-D3(BJ)": 1.58, "r²SCAN": 1.68}, "the_step_across_that_top_in_r²SCAN+rVV10": {"gas's_move_Å": 6.3, "film's_largest_move_Å": 0.7, "smallest_ring_found_that_the_gas_passes_through": "Si₁₀C₃O₇", "top_above_the_minima_on_its_two_sides,_at_the_relaxations'_settings_eV": [1.68, 0.83]}}, "cell 2": {"search": "The potential tried 72 windows and relaxed 27 hops among 23 sites, in 24,103 force calls. The path repeats after 16.3 Å. DFT was run at 1 of its 4 tops, and at 2 of rival paths.", "highest_top": {"energy_above_the_free_gas_eV": {"r²SCAN+rVV10": 0.81, "rev-vdW-DF2": 0.99, "PBE0-D3(BJ)": 0.82, "r²SCAN": 1.1}, "r²SCAN+rVV10": {"it_is": "a converged saddle", "zero-point_energy_above_the_free_gas's_eV": 0.11, "gas's_wavenumbers_per_cm": [200, 210, 280, 350, 380, 1310, 1320, 1350, 1550, 1570, 3070, 3180, 3210, 3270], "gas's_bonds_Å": [1.079, 1.084, 1.084, 1.089], "nearest_contacts_Å": "H···H 2.07, H···O 2.23, H···H 2.27, H···O 2.36, H···C 2.38, H···H 2.39", "gas's_Bader_charge": 0.0, "from_its_centre_to_the_untouched_film's_nearest_atom_Å": 1.49, "film's_largest_move_Å": "H 1.38", "film's_strain_energy_eV": 0.56, "film's_bonds_changed": "none", "gas's_atoms_from_its_centre_Å": "C 0.00 0.00 0.00; H 0.98 0.45 0.01; H -0.11 -0.58 -0.92; H -0.73 0.80 0.05; H -0.15 -0.67 0.84", "film's_atoms_within_4_Å_of_that_centre": "H 2.35 -1.34 0.28; O -1.45 1.03 -2.19; O -2.85 -0.34 -0.35; H 1.61 2.35 0.51; O 0.98 0.83 2.70; C 2.83 -0.67 1.00; O -1.60 -2.61 0.37; Si 1.76 -0.59 2.50; O 0.67 -1.80 2.58; Si -2.66 -0.03 -1.94; O 1.01 1.89 -2.56; H -1.26 -1.86 -2.57; C 2.49 2.35 -0.14; Si -3.04 -1.79 0.37; Si -0.37 1.52 -3.28; Si 3.56 0.81 0.10; H -2.84 -0.85 2.59; C -2.30 -1.61 -2.79"}}, "barrier_to_diffusion_eV": {"r²SCAN+rVV10": 1.11, "rev-vdW-DF2": 1.26, "PBE0-D3(BJ)": 1.13, "r²SCAN": 1.15}, "the_step_across_that_top_in_r²SCAN+rVV10": {"gas's_move_Å": 5.1, "film's_largest_move_Å": 1.6, "smallest_ring_found_that_the_gas_passes_through": "Si₈C₂O₆", "top_above_the_minima_on_its_two_sides,_at_the_relaxations'_settings_eV": [0.99, 0.46]}}, "cell 3": {"search": "The potential tried 71 windows and relaxed 15 hops among 44 sites, in 16,108 force calls. The path repeats after 12.0 Å. DFT was run at 2 of its 3 tops, and at 0 of rival paths.", "highest_top": {"energy_above_the_free_gas_eV": {"r²SCAN+rVV10": 0.34, "rev-vdW-DF2": 0.42, "PBE0-D3(BJ)": 0.35, "r²SCAN": 0.6}, "r²SCAN+rVV10": {"it_is": "a converged saddle", "zero-point_energy_above_the_free_gas's_eV": 0.09, "gas's_wavenumbers_per_cm": [130, 240, 280, 300, 420, 1320, 1330, 1340, 1550, 1560, 3030, 3140, 3170, 3170], "gas's_bonds_Å": [1.087, 1.088, 1.088, 1.091], "nearest_contacts_Å": "H···H 1.97, H···H 2.22, H···H 2.39, H···H 2.46, H···O 2.46, H···O 2.54", "gas's_Bader_charge": 0.0, "from_its_centre_to_the_untouched_film's_nearest_atom_Å": 1.63, "film's_largest_move_Å": "H 0.94", "film's_strain_energy_eV": 0.28, "film's_bonds_changed": "none", "gas's_atoms_from_its_centre_Å": "C 0.00 0.00 0.00; H -0.93 -0.10 0.55; H 0.72 -0.73 0.37; H 0.38 1.01 0.14; H -0.17 -0.17 -1.06", "film's_atoms_within_4_Å_of_that_centre": "H 2.05 0.47 1.20; H -0.75 -2.30 0.92; O -2.30 1.59 -0.76; O -2.59 -1.11 -0.97; C 3.01 0.50 0.70; H 2.07 -2.32 -0.93; Si -2.97 0.36 -1.57; C -1.18 -3.17 0.42; H -3.13 -0.80 1.21; O 2.65 0.49 -2.16; Si -2.03 -2.63 -1.14; Si 3.08 1.48 -0.89; O -0.42 3.42 -0.92; O 2.10 2.78 -0.84; O -1.07 -2.70 -2.45; H -0.31 -3.78 0.12; Si -1.99 3.18 -0.73; C 3.12 -2.04 -1.10; Si 3.81 -1.13 0.33"}}, "barrier_to_diffusion_eV": {"r²SCAN+rVV10": 0.65, "rev-vdW-DF2": 0.73, "PBE0-D3(BJ)": 0.67, "r²SCAN": 0.71}, "the_step_across_that_top_in_r²SCAN+rVV10": {"gas's_move_Å": 4.6, "film's_largest_move_Å": 0.3, "smallest_ring_found_that_the_gas_passes_through": "Si₁₁C₄O₇", "top_above_the_minima_on_its_two_sides,_at_the_relaxations'_settings_eV": [0.65, 0.12]}}, "cell 4": {"search": "The potential tried 72 windows and relaxed 47 hops among 39 sites, in 31,767 force calls. The path repeats after 11.8 Å. DFT was run at 2 of its 5 tops, and at 8 of rival paths.", "highest_top": {"energy_above_the_free_gas_eV": {"r²SCAN+rVV10": 0.74, "rev-vdW-DF2": 0.85, "PBE0-D3(BJ)": 0.69, "r²SCAN": 0.99}, "r²SCAN+rVV10": {"zero-point_energy_above_the_free_gas's_eV": 0.1, "gas's_wavenumbers_per_cm": [170, 230, 290, 360, 410, 1310, 1330, 1330, 1550, 1550, 3020, 3130, 3160, 3290], "gas's_bonds_Å": [1.076, 1.089, 1.09, 1.093], "nearest_contacts_Å": "H···H 1.90, H···O 2.26, H···O 2.34, H···O 2.36, H···O 2.46, H···H 2.49", "gas's_Bader_charge": 0.0, "from_its_centre_to_the_untouched_film's_nearest_atom_Å": 1.76, "film's_largest_move_Å": "H 1.34", "film's_strain_energy_eV": 0.56, "film's_bonds_changed": "none", "gas's_atoms_from_its_centre_Å": "C 0.00 0.00 0.00; H 0.87 -0.26 0.60; H 0.27 0.76 -0.71; H -0.81 0.36 0.65; H -0.34 -0.85 -0.58", "film's_atoms_within_4_Å_of_that_centre": "H -0.51 -1.61 1.15; H 0.44 2.49 1.08; O -1.62 1.17 -2.02; O 2.31 1.35 -1.50; C -0.96 -2.25 1.90; O 0.85 -0.25 -3.10; C 1.45 2.85 0.85; O 2.35 0.48 2.28; Si 1.72 2.77 -0.97; Si -1.27 2.72 -1.72; O -3.07 -0.94 -1.32; O 0.29 3.00 -1.72; Si 2.33 0.31 -2.75; O -1.17 -1.94 -2.87; O 0.25 -0.39 3.64; O -1.93 3.11 -0.29; H -0.17 -2.97 2.18; Si -3.13 0.54 -1.93; Si -1.13 -1.23 3.42; Si 2.76 2.01 1.84; H 3.33 -1.52 -1.44"}}, "barrier_to_diffusion_eV": {"r²SCAN+rVV10": 1.02, "rev-vdW-DF2": 1.17, "PBE0-D3(BJ)": 1.02, "r²SCAN": 1.09}, "the_step_across_that_top_in_r²SCAN+rVV10": {"gas's_move_Å": 4.0, "film's_largest_move_Å": 1.9, "smallest_ring_found_that_the_gas_passes_through": "Si₈C₃O₅", "top_above_the_minima_on_its_two_sides,_at_the_relaxations'_settings_eV": [0.05, 1.02]}}, "cell 5": {"search": "The potential tried 71 windows and relaxed 20 hops among 47 sites, in 22,990 force calls. The path repeats after 12.0 Å. DFT was run at 1 of its 4 tops, and at 0 of rival paths.", "highest_top": {"energy_above_the_free_gas_eV": {"r²SCAN+rVV10": 1.28, "rev-vdW-DF2": 1.26, "PBE0-D3(BJ)": 1.29, "r²SCAN": 1.56}, "r²SCAN+rVV10": {"it_is": "a converged saddle", "zero-point_energy_above_the_free_gas's_eV": 0.11, "gas's_wavenumbers_per_cm": [130, 240, 290, 320, 520, 1320, 1340, 1360, 1560, 1580, 3040, 3150, 3180, 3210], "gas's_bonds_Å": [1.083, 1.087, 1.088, 1.09], "nearest_contacts_Å": "H···H 1.79, H···H 2.10, H···H 2.25, H···O 2.25, H···O 2.29, H···H 2.53", "gas's_Bader_charge": 0.0, "from_its_centre_to_the_untouched_film's_nearest_atom_Å": 1.43, "film's_largest_move_Å": "H 2.13", "film's_strain_energy_eV": 1.03, "film's_bonds_changed": "none", "gas's_atoms_from_its_centre_Å": "C 0.00 0.00 0.00; H 0.13 0.19 1.06; H -1.04 -0.20 -0.23; H 0.62 -0.85 -0.28; H 0.31 0.88 -0.55", "film's_atoms_within_4_Å_of_that_centre": "H -1.79 -0.20 1.40; H 2.07 0.93 0.58; H -0.83 -1.41 -2.11; C 2.92 0.35 0.21; H -0.90 -2.92 -0.41; C -1.99 -0.90 2.19; O 1.84 -0.22 -2.56; C -0.99 -0.74 -2.96; O 0.25 1.83 -2.64; O -3.07 0.19 -1.14; Si 0.47 0.35 -3.26; Si 3.10 0.28 -1.63; H 1.08 0.12 3.41; Si -1.74 -2.73 1.91; Si -2.69 -0.05 -2.73; Si 3.47 -0.95 1.44; C -1.48 -3.59 0.24; O 2.50 -2.08 2.16; H 3.78 1.02 0.42; H -3.07 -0.78 2.40"}}, "barrier_to_diffusion_eV": {"r²SCAN+rVV10": 1.59, "rev-vdW-DF2": 1.59, "PBE0-D3(BJ)": 1.64, "r²SCAN": 1.67}, "the_step_across_that_top_in_r²SCAN+rVV10": {"gas's_move_Å": 7.7, "film's_largest_move_Å": 0.1, "smallest_ring_found_that_the_gas_passes_through": "Si₉C₃O₆", "larger_ring_found_around_the_gas_at_the_top": "Si₁₁C₅O₆", "top_above_the_minima_on_its_two_sides,_at_the_relaxations'_settings_eV": [1.6, 1.6]}}}, "notes_on_the_results": {"doubts": ["In cell 3, r²SCAN+rVV10 confirmed no saddle at 1 of the path's tops, and slid well aside and below the proposal there, so the value may be too low."]}, "run_times": ["r²SCAN+rVV10 relaxation and vibrations of the free gas, in VASP (5 atoms): 632 s on 16 vCPUs (Intel Xeon).", "single points in r²SCAN+rVV10, then rev-vdW-DF2, then r²SCAN, then PBE0-D3(BJ), in VASP, 16 runs (5 to 133 atoms): 166 to 2,131 s each on 16 vCPUs (AMD EPYC, Intel Xeon).", "r²SCAN+rVV10 relaxation of the film alone, in VASP, 10 runs (128 atoms): 177 to 1,501 s each on 16 vCPUs (AMD EPYC, Intel Xeon).", "the search for sites and paths with the learned potential PET-MAD-S 1.6, 5 runs (133 atoms): 3,892 to 7,755 s each on 16 vCPUs (AMD EPYC).", "r²SCAN+rVV10 relaxation of the gas at a site, in VASP, 20 runs (133 atoms): 183 to 471 s each on 16 vCPUs (AMD EPYC, Intel Xeon).", "r²SCAN+rVV10 search for the saddle at a top, in VASP, 19 runs (133 atoms): 313 to 2,656 s each on 16 vCPUs (AMD EPYC, Intel Xeon).", "r²SCAN+rVV10 relaxations from both sides of the highest top, in VASP, 5 runs (133 atoms): 1,195 to 2,676 s each on 16 vCPUs (AMD EPYC, Intel Xeon).", "single points in r²SCAN+rVV10, in VASP, 10 runs (128 atoms): 164 to 418 s each on 16 vCPUs (AMD EPYC).", "r²SCAN+rVV10 vibrations of the gas in the held film, in VASP, 10 runs (133 atoms): 1,435 to 4,139 s each on 16 vCPUs (AMD EPYC, Intel Xeon)."]}